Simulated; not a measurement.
{"material": "amorphous Hf₂Si₂O₅N₂", "defect": "Se in place of Si", "method": "These results are calculated by density functional theory, in the hybrid HSE06 unless a key names another functional. The film is modelled by 6 periodic cells, with no surface, which were chosen from 12 for a low energy, a wide gap and few dangling bonds. First the learned potential PET-MAD-S 1.6 quenched them from the melt at about 70 K/ps, with springs to keep hot anions from pairing. r²SCAN then aged each by keeping whichever of over 100 local disturbances lowered it, and r²SCAN+rVV10 relaxed it to zero stress. Plain r²SCAN then relaxed its atoms once more. Each site is a random Si atom of a cell. The film only relaxes about the defect, and isn't melted or annealed with it, so an impurity that was there during growth may be bonded otherwise. Our plane-wave PAW DFT code relaxed each charge at fixed volume and spin, first in r²SCAN (500 eV) from distorted starts and from the neighbouring charges' structures, and then in HSE06 (450 eV) from the best of those, at Γ. Spin–orbit coupling and zero-point motion are left out. Charged cells have Kumagai and Oba's correction, and vertical levels that of Gake et al., both in our own code, with the film's dielectric constants from perturbation theory in r²SCAN, at Γ in one to three of its cells.", "known_error": "In our tests, mostly on vacancies, H and main-group guests in oxides and nitrides, a site's thermodynamic level in HSE06 moved by 0.05 eV in VASP at the same structures (root mean square), by 0.2 in a cell four times as large, and by 0.2 with 60% more starts, which moved a mean of six sites by 0.1. Most hardly moved, and a few by 1 eV or more. Those starts moved HSE06's vertical levels by 0.4 eV, and formation energies in both HSE06 and r²SCAN by 0.2, apart from two sites in Si₃N₄. Where we compared them, HSE06's gaps of such cells lay from about 1.5 eV under measured ones (SiO₂ and AlN) to about 1 over (Nb₂O₅), so whether a level near an edge is in a real film's gap isn't settled.", "check_against_measurements": "We found no measured level of an identified defect in an amorphous nitride. In HSE06, eleven vertical levels in amorphous oxides were 0.9 eV from measured absorption, photoemission and detrapping energies (root mean square), which misses our bar of 0.6, though an absorption also has the attraction that these leave out. The error in a change was 1.2 eV, against 2.1 for predicting none. HSE06's thermodynamic levels in two silicate glasses failed against redox potentials in melts: under 80% of pairs were in order, and changes were worse than predicting none. A melt compensates each charge and these cells don't, and the errors follow the defect's charge, by about 1 eV for each unit.", "definitions": "A level is the Fermi level at which two relaxed charges are equal in energy, whatever barrier lies between them. A vertical level keeps the atoms of its first charge, and has no attraction between electron and hole. Each method's edges are its own highest filled and lowest empty levels of the same cell with nothing added. They can be tail states, and they and the film's own traps can lie on the miscoordinated atoms that a fast quench leaves. U is the level at which a charge gains an electron less that at which it loses one. It is given only at sites where every carrier is on or beside the defect, and the spin on the Se changes in both steps with no bond between anions made or broken, so its mean needn't be the difference of the mean levels. A carrier counts as spread if under about half of it lies in a sphere of 15 atoms' volume. So small a cell can't hold a shallow, hydrogen-like state. A state with no unpaired electron is spin-restricted. Each method has its own state of each charge, which is the lowest that it found, except that one with a spread carrier has to be 0.7 eV lower to count, and one with a carrier trapped elsewhere 0.5 eV. Charges that weren't tried can be lower, as the film itself can trap further carriers. A bond is any contact within 0.45 Å of the covalent radii's sum that no third atom bridges at over 80°. Formation energies have the Fermi level at the method's own valence edge, and exchange atoms with trigonal Se and Si. They leave out what the glass itself gained, where undoing the defect shows a gain. If the Se held all the change, its formal valence would be the charge plus 4. An atom's spin or share is that in its Voronoi cell.", "charges_tried": ["+2", "+1", "0", "−1"], "site": "1 of 6", "place_angstrom": [8.58, 5.79, 1.21], "bonds_of_the_Si_that_was_there_in_r2scan": "O at 1.65, N at 1.66, O at 1.71, N at 1.74 Å", "the_host_cells_atoms_by_number_of_bonds_in_r2scan": {"Hf": {"5": 2, "6": 12, "7": 4, "8": 2}, "N": {"3": 13, "4": 7}, "O": {"2": 14, "3": 32, "4": 4}, "Si": {"4": 19, "5": 1}}, "structure_before_relaxing_made_from_the_r2scan_host": {"lattice_angstrom": [[10.863, -0.011, -0.057], [-0.015, 11.334, -0.1], [-0.055, -0.101, 10.907]], "positions_angstrom": {"Hf1": [5.56, 5.99, 1.09], "Hf2": [10.49, 3.2, 0.88], "Hf3": [9.52, 10.22, 4.13], "Hf4": [1.74, 9.05, 3.22], "Hf5": [0.62, 1.36, 3.34], "Hf6": [0.44, 8.53, 8.6], "Hf7": [5.23, 2.88, 7.37], "Hf8": [8.93, 10.75, 7.78], "Hf9": [5.59, 2.89, 0.11], "Hf10": [8.07, 7.49, 9.51], "Hf11": [2.62, 6.98, -0.05], "Hf12": [9.38, 11.02, 0.49], "Hf13": [0.85, 6.94, 5.87], "Hf14": [4.26, 0.03, 8.98], "Hf15": [10.67, 5.39, 9.51], "Hf16": [6.47, 11.1, 5.69], "Hf17": [3.27, 2.99, 2.27], "Hf18": [4.59, 8.29, 8.82], "Hf19": [2.56, 3.46, 9.36], "Hf20": [7.2, 9.18, 2.26], "N21": [7.0, 2.75, 9.11], "N22": [5.1, 4.14, 2.03], "N23": [2.23, 5.58, 9.17], "N24": [4.67, 9.85, 10.13], "N25": [9.68, 6.85, 2.06], "N26": [2.04, 5.26, 6.29], "N27": [10.22, 7.36, 10.27], "N28": [6.91, 11.38, 7.78], "N29": [9.02, 3.53, 5.25], "N30": [5.99, 0.71, 10.44], "N31": [1.25, 2.93, 7.61], "N32": [9.37, 4.76, 0.18], "N33": [6.93, 4.03, 6.92], "N34": [4.03, 9.88, 7.51], "N35": [10.29, 5.86, 4.64], "N36": [5.71, 10.43, 1.79], "N37": [9.92, 0.91, 4.51], "N38": [3.99, 7.01, 7.16], "N39": [10.77, 8.49, 4.27], "N40": [1.44, 8.73, 6.78], "O41": [5.97, 8.06, 5.44], "O42": [4.52, 6.98, 10.51], "O43": [7.49, 5.12, 2.25], "O44": [2.63, 1.54, 3.88], "O45": [8.59, 0.45, 9.8], "O46": [7.48, 9.78, 0.13], "O47": [3.98, 4.35, 7.9], "O48": [4.36, 6.35, 4.48], "O49": [6.58, 3.48, 4.19], "O50": [6.21, 7.43, 2.85], "O51": [7.31, 10.29, 3.91], "O52": [8.21, 5.63, 8.79], "O53": [10.8, 1.52, 9.41], "O54": [7.52, 6.92, 0.5], "O55": [7.28, 5.79, 4.95], "O56": [7.12, 2.6, 1.53], "O57": [4.32, 2.18, 9.01], "O58": [5.87, 4.69, 10.51], "O59": [2.36, 0.46, 9.53], "O60": [0.76, 3.68, 10.27], "O61": [2.21, 8.35, 9.6], "O62": [2.5, 11.21, 5.72], "O63": [3.27, 2.7, 5.91], "O64": [0.99, 5.91, 0.66], "O65": [4.84, 1.06, 6.47], "O66": [6.5, 8.06, 8.6], "O67": [8.31, 7.91, 4.08], "O68": [3.19, 10.23, 2.58], "O69": [10.83, 6.69, 7.71], "O70": [9.93, 1.3, 1.49], "O71": [3.46, 3.32, 0.24], "O72": [1.38, 2.49, 1.76], "O73": [0.21, 10.65, 8.16], "O74": [9.12, 9.87, 2.11], "O75": [4.37, 1.33, 1.89], "O76": [9.16, 8.94, 8.51], "O77": [7.44, 1.4, 5.53], "O78": [3.6, 6.52, 1.88], "O79": [3.47, 8.83, 5.09], "O80": [0.75, 3.29, 4.92], "O81": [4.76, 11.59, 4.2], "O82": [8.56, 10.22, 5.97], "O83": [10.22, 3.71, 2.81], "O84": [2.68, 4.52, 3.42], "O85": [9.56, 3.7, 8.35], "O86": [0.22, 10.55, 10.66], "O87": [1.2, 8.28, 1.44], "O88": [1.98, 7.05, 3.89], "O89": [0.59, 10.74, 3.11], "O90": [9.6, 1.49, 7.09], "Si91": [9.81, 7.2, 3.74], "Si92": [3.15, 6.04, 3.4], "Si93": [1.84, 3.57, 6.14], "Si94": [4.4, 7.53, 5.61], "Si95": [0.8, 0.15, 9.53], "Si96": [2.78, 9.71, 6.39], "Si97": [9.0, 1.84, 5.51], "Si98": [4.45, 11.24, 2.57], "Si99": [10.89, 7.21, 0.93], "Si100": [6.84, 7.2, 4.36], "Si101": [6.62, 3.7, 2.58], "Si102": [10.59, 2.44, 8.05], "Si103": [3.05, 5.69, 7.61], "Si104": [5.96, 10.59, 0.13], "Si105": [7.14, 1.05, 9.25], "Si106": [7.87, 4.06, 8.36], "Si107": [10.3, 4.21, 4.35], "Si108": [3.53, 1.07, 5.26], "Si109": [7.45, 4.24, 5.35], "Se110": [8.58, 5.79, 1.21]}}, "gap_in_hse06_ev": 4.63, "gap_in_r2scan_ev": 3.72, "levels": [{"charges": "+2/+1", "above_valence_edge_in_hse06_ev": 0.96, "below_conduction_edge_in_hse06_ev": 3.67, "above_valence_edge_in_r2scan_ev": 0.21, "notes_on_hse06": ["Here a carrier lies mainly on the film's atoms beyond the defect's first neighbours at charge +2 and +1, in a trap that the film has anyway or that the defect made."]}, {"charges": "+1/0", "above_valence_edge_in_hse06_ev": 0.88, "below_conduction_edge_in_hse06_ev": 3.76, "above_valence_edge_in_r2scan_ev": 0.34, "notes_on_hse06": ["Here a carrier lies mainly on the film's atoms beyond the defect's first neighbours at charge +1, in a trap that the film has anyway or that the defect made."]}, {"charges": "0/−1", "above_valence_edge_in_hse06_ev": 1.86, "below_conduction_edge_in_hse06_ev": 2.77, "above_valence_edge_in_r2scan_ev": 1.21}, {"charges": "+2/0", "above_valence_edge_in_hse06_ev": 0.92, "below_conduction_edge_in_hse06_ev": 3.72, "above_valence_edge_in_r2scan_ev": 0.28, "notes_on_hse06": ["Here a carrier lies mainly on the film's atoms beyond the defect's first neighbours at charge +2, in a trap that the film has anyway or that the defect made."]}], "vertical_levels": [{"from_charge": "0", "to_charge": "−1", "above_valence_edge_in_hse06_ev": 4.68, "below_conduction_edge_in_hse06_ev": -0.04, "notes_on_hse06": ["Here it lies within the conduction band."]}, {"from_charge": "−1", "to_charge": "0", "above_valence_edge_in_hse06_ev": 0.59, "below_conduction_edge_in_hse06_ev": 4.05}], "states_in_hse06": [{"charge": "+2", "unpaired_electrons": 0, "carriers": "some trapped elsewhere in the film", "lowest_of_the_charges_tried_at_fermi_levels": "below 0.92 eV", "formation_energy_in_r2scan_ev": 5.55, "correction_included_in_hse06_ev": 0.7, "bonds_of_the_added_Se": "N at 1.68, N at 1.81, O at 1.86 Å", "new_bonds_between_anions": ["N38–N40 at 1.57 Å"], "trapped_pairs": [{"what": "two holes, in a new bond", "mainly_on": [{"atom": "N38", "from_the_added_atom_angstrom": 7.8, "bonds": "N at 1.57, Si at 1.83, Si at 1.85, Hf at 2.51 Å"}, {"atom": "N40", "from_the_added_atom_angstrom": 7.4, "bonds": "N at 1.57, Si at 1.77, Hf at 2.31, Hf at 2.52 Å"}]}], "other_minima": [{"uncorrected_energy_over_this_in_hse06_ev": 0.81, "unpaired_electrons": 2}], "unpaired_electrons_tried_in_either_method": [0, 2], "starts": {"HSE06": 2, "r²SCAN": 15}, "largest_force_ev_per_angstrom": 0.015, "relaxed_positions_of_atoms_that_moved_over_0.15_angstrom": {"Hf1": [5.52, 6.12, 1.46], "Hf2": [10.43, 2.99, 0.8], "Hf6": [0.52, 8.56, 8.78], "Hf7": [5.18, 3.17, 6.92], "Hf9": [5.86, 2.94, 0.67], "Hf10": [8.1, 7.59, 9.67], "Hf11": [2.92, 6.64, -0.29], "Hf12": [9.57, 10.73, 0.46], "Hf14": [4.72, 0.28, 8.67], "Hf18": [4.7, 8.4, 8.76], "Hf19": [2.56, 3.08, 9.43], "N21": [7.6, 2.84, 9.88], "N22": [4.84, 4.17, 2.38], "N23": [2.49, 5.24, 9.02], "N24": [4.8, 10.01, 9.88], "N25": [9.95, 6.87, 2.08], "N26": [1.89, 5.15, 6.22], "N28": [6.88, 11.67, 7.97], "N30": [6.03, 0.85, 10.59], "N32": [9.59, 4.86, 0.26], "N33": [7.11, 3.87, 7.36], "N34": [4.58, 9.96, 7.18], "N37": [9.77, 0.88, 4.53], "N38": [3.32, 7.37, 6.94], "N39": [10.7, 8.47, 4.51], "N40": [2.17, 8.43, 6.88], "O41": [5.85, 7.65, 5.42], "O42": [4.77, 7.05, 10.57], "O43": [6.78, 5.49, 3.26], "O45": [8.65, 0.29, 9.95], "O47": [4.43, 4.97, 7.14], "O48": [4.1, 6.17, 4.38], "O49": [6.19, 3.72, 4.95], "O50": [5.99, 7.64, 2.92], "O52": [8.42, 5.67, 9.05], "O53": [10.81, 1.41, 9.3], "O54": [7.67, 7.02, 0.74], "O55": [7.56, 5.93, 5.53], "O56": [7.06, 2.93, 2.35], "O57": [4.41, 2.48, 8.62], "O58": [6.13, 4.72, 11.08], "O59": [2.49, 0.72, 9.3], "O61": [2.34, 8.12, 9.6], "O63": [3.22, 2.73, 5.76], "O64": [1.13, 6.07, 0.47], "O67": [8.24, 7.69, 3.89], "O68": [3.1, 10.37, 2.52], "O69": [11.0, 6.81, 7.77], "O70": [9.93, 1.08, 1.44], "O71": [3.62, 3.23, 0.24], "O72": [1.28, 2.32, 1.65], "O73": [0.42, 10.55, 7.96], "O75": [4.46, 1.43, 1.98], "O76": [9.21, 9.07, 8.66], "O78": [3.48, 6.48, 1.8], "O79": [3.59, 8.9, 4.83], "O80": [0.64, 3.16, 4.89], "O82": [8.41, 10.25, 6.11], "O83": [10.16, 3.51, 2.78], "O84": [2.23, 4.54, 3.16], "O85": [9.72, 3.77, 8.41], "O86": [0.44, 10.47, 10.42], "O87": [1.13, 8.51, 1.51], "O89": [0.49, 10.72, 3.26], "Si92": [2.9, 5.96, 3.27], "Si93": [1.74, 3.47, 6.08], "Si94": [4.26, 7.46, 5.35], "Si95": [0.98, 0.14, 9.32], "Si96": [3.19, 9.74, 6.25], "Si99": [11.06, 7.33, 0.88], "Si100": [6.84, 6.84, 4.31], "Si101": [6.21, 3.93, 3.3], "Si103": [2.99, 5.63, 7.42], "Si105": [7.31, 1.22, 9.54], "Si106": [8.03, 4.05, 8.77], "Si109": [7.56, 4.37, 5.82], "Se110": [8.74, 5.68, 1.46]}}, {"charge": "+1", "unpaired_electrons": 1, "carriers": "some trapped elsewhere in the film", "formation_energy_in_r2scan_ev": 5.76, "correction_included_in_hse06_ev": 0.22, "bonds_of_the_added_Se": "N at 1.68, N at 1.83, O at 1.87 Å", "atoms_with_most_spin": [{"atom": "N40", "spin": 0.8, "from_the_added_atom_angstrom": 7.3, "bonds": "Si at 1.75, Hf at 2.25, Hf at 2.27 Å"}, {"atom": "N38", "spin": 0.13, "from_the_added_atom_angstrom": 7.4, "bonds": "Si at 1.70, Si at 1.72, Hf at 2.25 Å"}], "other_minima": [{"uncorrected_energy_over_this_in_hse06_ev": 0.29, "unpaired_electrons": 1}, {"uncorrected_energy_over_this_in_hse06_ev": 0.5, "unpaired_electrons": 1}], "unpaired_electrons_tried_in_either_method": [1], "starts": {"HSE06": 3, "r²SCAN": 25}, "largest_force_ev_per_angstrom": 0.025, "relaxed_positions_of_atoms_that_moved_over_0.15_angstrom": {"Hf1": [5.48, 6.08, 1.41], "Hf2": [10.53, 2.98, 0.74], "Hf6": [0.44, 8.62, 8.73], "Hf7": [5.15, 2.97, 7.02], "Hf9": [5.88, 2.9, 0.62], "Hf10": [8.11, 7.52, 9.67], "Hf12": [9.5, 10.77, 0.48], "Hf14": [4.53, 0.12, 8.8], "Hf15": [10.87, 5.43, 9.5], "Hf18": [4.72, 8.29, 8.73], "Hf19": [2.74, 3.43, 9.34], "N21": [7.5, 2.8, 9.83], "N22": [4.85, 4.17, 2.35], "N24": [4.81, 9.89, 9.96], "N25": [9.89, 6.84, 2.08], "N28": [6.85, 11.61, 7.94], "N30": [6.03, 0.79, 10.62], "N32": [9.6, 4.81, 0.23], "N33": [7.05, 3.85, 7.35], "N34": [4.39, 9.9, 7.27], "N38": [3.76, 7.12, 7.07], "N39": [10.67, 8.47, 4.43], "N40": [1.62, 8.78, 6.82], "O41": [5.89, 7.77, 5.32], "O43": [6.79, 5.46, 3.23], "O45": [8.63, 0.31, 9.92], "O47": [3.99, 4.43, 7.77], "O48": [4.13, 6.17, 4.44], "O49": [6.14, 3.67, 4.94], "O50": [6.0, 7.59, 2.84], "O52": [8.33, 5.64, 9.04], "O54": [7.66, 6.96, 0.7], "O55": [7.44, 5.9, 5.53], "O56": [7.04, 2.89, 2.34], "O57": [4.46, 2.24, 8.72], "O58": [6.16, 4.69, 11.05], "O59": [2.48, 0.46, 9.3], "O64": [1.11, 5.99, 0.57], "O66": [6.59, 7.93, 8.56], "O67": [8.21, 7.67, 3.89], "O69": [10.93, 6.81, 7.75], "O70": [9.92, 1.13, 1.44], "O71": [3.67, 3.27, 0.2], "O72": [1.32, 2.29, 1.64], "O76": [9.16, 9.04, 8.68], "O82": [8.43, 10.21, 6.09], "O83": [10.23, 3.48, 2.8], "O84": [2.3, 4.51, 3.22], "O85": [9.72, 3.77, 8.46], "O86": [0.36, 10.46, 10.48], "Si92": [2.93, 5.96, 3.34], "Si94": [4.31, 7.43, 5.47], "Si95": [0.92, 0.14, 9.4], "Si96": [3.01, 9.72, 6.31], "Si100": [6.81, 6.83, 4.28], "Si101": [6.21, 3.9, 3.28], "Si105": [7.24, 1.16, 9.5], "Si106": [8.0, 4.03, 8.76], "Si109": [7.49, 4.33, 5.8], "Se110": [8.72, 5.6, 1.42]}}, {"charge": "0", "unpaired_electrons": 0, "carriers": "on or beside the defect", "lowest_of_the_charges_tried_at_fermi_levels": "above 0.92 eV and below 1.86 eV", "formation_energy_in_r2scan_ev": 6.11, "bonds_of_the_added_Se": "N at 1.68, N at 1.82, O at 1.86 Å", "other_minima": [{"uncorrected_energy_over_this_in_hse06_ev": 0.25, "unpaired_electrons": 0}, {"uncorrected_energy_over_this_in_hse06_ev": 0.69, "unpaired_electrons": 2, "carriers": "some trapped elsewhere in the film"}], "unpaired_electrons_tried_in_either_method": [0, 2], "starts": {"HSE06": 3, "r²SCAN": 33}, "largest_force_ev_per_angstrom": 0.037, "relaxed_positions_of_atoms_that_moved_over_0.15_angstrom": {"Hf1": [5.5, 6.07, 1.39], "Hf2": [10.56, 3.0, 0.73], "Hf7": [5.16, 2.93, 7.03], "Hf9": [5.9, 2.9, 0.6], "Hf11": [2.76, 7.03, -0.12], "Hf12": [9.5, 10.82, 0.5], "Hf14": [4.48, 0.09, 8.82], "Hf15": [10.91, 5.45, 9.48], "Hf18": [4.74, 8.28, 8.74], "Hf19": [2.76, 3.41, 9.33], "N21": [7.49, 2.79, 9.8], "N22": [4.88, 4.16, 2.32], "N24": [4.81, 9.89, 9.99], "N25": [9.89, 6.84, 2.04], "N28": [6.86, 11.59, 7.92], "N30": [6.06, 0.79, 10.63], "N32": [9.61, 4.8, 0.19], "N33": [7.05, 3.83, 7.33], "N34": [4.22, 9.88, 7.36], "O41": [5.92, 7.83, 5.26], "O42": [4.67, 6.98, 10.54], "O43": [6.81, 5.46, 3.21], "O45": [8.64, 0.3, 9.89], "O48": [4.17, 6.19, 4.43], "O49": [6.15, 3.66, 4.91], "O50": [6.02, 7.59, 2.8], "O52": [8.27, 5.63, 9.01], "O54": [7.67, 6.97, 0.66], "O55": [7.41, 5.9, 5.51], "O56": [7.07, 2.88, 2.32], "O57": [4.48, 2.21, 8.73], "O58": [6.19, 4.69, 11.04], "O59": [2.47, 0.54, 9.38], "O60": [0.93, 3.67, 10.29], "O64": [1.13, 6.0, 0.57], "O67": [8.22, 7.67, 3.86], "O71": [3.7, 3.26, 0.2], "O72": [1.35, 2.29, 1.63], "O83": [10.26, 3.5, 2.79], "O84": [2.35, 4.51, 3.23], "O85": [9.71, 3.79, 8.45], "O86": [0.38, 10.55, 10.59], "Si92": [2.96, 5.97, 3.34], "Si94": [4.37, 7.43, 5.5], "Si99": [11.03, 7.27, 0.88], "Si100": [6.82, 6.84, 4.25], "Si101": [6.23, 3.9, 3.26], "Si105": [7.24, 1.15, 9.47], "Si106": [7.99, 4.02, 8.74], "Si109": [7.49, 4.33, 5.78], "Se110": [8.72, 5.61, 1.38]}}, {"charge": "−1", "unpaired_electrons": 1, "carriers": "on or beside the defect", "lowest_of_the_charges_tried_at_fermi_levels": "above 1.86 eV", "formation_energy_in_r2scan_ev": 7.32, "correction_included_in_hse06_ev": 0.06, "bonds_of_the_added_Se": "N at 1.69, N at 1.84 Å", "atoms_with_most_spin": [{"atom": "Se110", "spin": 0.52}, {"atom": "N32", "spin": 0.19, "from_the_added_atom_angstrom": 1.7, "bonds": "Se at 1.69, Hf at 2.05, Hf at 2.23 Å"}], "unpaired_electrons_tried_in_either_method": [1], "starts": {"HSE06": 1, "r²SCAN": 17}, "largest_force_ev_per_angstrom": 0.011, "relaxed_positions_of_atoms_that_moved_over_0.15_angstrom": {"Hf1": [5.57, 6.24, 1.31], "Hf2": [10.68, 2.86, 0.66], "Hf7": [5.17, 2.95, 7.01], "Hf9": [5.91, 3.0, 0.56], "Hf10": [8.07, 7.51, 9.77], "Hf12": [9.49, 10.8, 0.45], "Hf14": [4.5, 0.09, 8.77], "Hf15": [10.89, 5.42, 9.5], "Hf18": [4.78, 8.29, 8.73], "Hf19": [2.79, 3.43, 9.32], "N21": [7.42, 2.84, 9.77], "N22": [4.89, 4.2, 2.29], "N24": [4.86, 9.91, 9.96], "N25": [9.83, 6.78, 2.04], "N28": [6.83, 11.6, 7.94], "N30": [6.02, 0.87, 10.63], "N32": [9.72, 4.63, 0.24], "N33": [7.07, 3.87, 7.3], "N34": [4.23, 9.87, 7.34], "N39": [10.66, 8.43, 4.36], "O41": [5.93, 7.84, 5.36], "O43": [6.85, 5.52, 3.19], "O46": [7.53, 9.97, 0.17], "O48": [4.18, 6.2, 4.45], "O49": [6.18, 3.69, 4.87], "O50": [5.95, 7.65, 2.93], "O52": [8.28, 5.62, 9.12], "O54": [7.2, 7.49, 0.67], "O55": [7.43, 5.92, 5.5], "O56": [7.11, 2.98, 2.27], "O57": [4.46, 2.21, 8.68], "O58": [6.17, 4.79, 10.99], "O59": [2.47, 0.49, 9.32], "O60": [1.01, 3.64, 10.28], "O64": [1.11, 5.99, 0.57], "O66": [6.67, 8.0, 8.53], "O67": [8.22, 7.7, 3.88], "O70": [9.94, 1.11, 1.47], "O71": [3.73, 3.25, 0.19], "O72": [1.44, 2.19, 1.62], "O76": [9.17, 9.09, 8.77], "O82": [8.44, 10.2, 6.08], "O83": [10.37, 3.34, 2.83], "O84": [2.38, 4.52, 3.21], "O85": [9.71, 3.78, 8.46], "O86": [0.38, 10.52, 10.54], "Si92": [3.0, 5.99, 3.32], "Si95": [0.92, 0.16, 9.44], "Si100": [6.8, 6.89, 4.27], "Si101": [6.25, 3.97, 3.22], "Si105": [7.22, 1.19, 9.48], "Si106": [7.98, 4.05, 8.74], "Si109": [7.51, 4.34, 5.74], "Se110": [8.83, 5.33, 1.51]}}]}